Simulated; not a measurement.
{"formula": "Ba3MgNb2O9", "space_group": "P-3m1", "property": "vacancy", "of": {"defect": "Ba vacancy", "site": ["Ba", "2d", "1/3", "2/3", 0.3331], "charge": 0}, "method": {"name": "r²SCAN supercell, relaxed in a fixed cell", "program": "dft", "known_error": "In 25 pure metals the vacancy's energy was 0.3 eV from the measured one on average and up to 1.1 eV off, and five vacancies other than O's in compounds with a gap were 0.2 to 1.1 eV too low; no alloy or metallic compound was checked, and of magnetic compounds only two oxides, whose O vacancies were 0.3 and 0.9 eV too high."}, "notes": ["It is in a supercell of 90 atoms that repeats every 10.0 Å.", "In the compound the chemical potential of Ba is at most its element's, and wherever it is lower, the vacancy costs less by as much.", "Only the neutral defect was calculated, though in a crystal with a gap a charged one may cost less.", "An element's sites are numbered in the order in which the structure lists them.", "The remaining notes are on the crystal's structure and ground state.", "In a wide-gap oxide of Ti, V, Nb, Ta, Mo or W, the gap in r²SCAN is typically 0 to 15% below the measured edge of absorption, by our tests."], "caution": "Some of these results are doubtful; see the notes after them.", "values": {"formation_energy_with_its_atom_put_in_its_element_eV": 9.69, "the_same_with_no_atom_moved_eV": 10.56, "element_as": "bcc Ba (space group Im-3m)", "change_of_net_moment_muB": 1.9}, "structure": {"cell": {"a": 5.785, "c": 7.1}, "sites": [["Ba", "1a", 0, 0, 0], ["Ba", "2d", "1/3", "2/3", 0.3331], ["Mg", "1b", 0, 0, 0.5], ["Nb", "2d", "1/3", "2/3", 0.8212], ["O", "3e", 0.5, 0, 0], ["O", "6i", 0.1718, 0.8282, 0.6745]], "relaxed_in": "r²SCAN", "starting_structure": "a measured one from the Crystallography Open Database"}, "ground_state": {"method": "r²SCAN", "program": "dft", "energy_above_hull_meV_per_atom": 0, "magnetic_order": "none"}, "notes_on_the_results": {"notes": ["Of the sites that DFT relaxed, the cheapest is Ba2.", "Relaxing moves the nearest atoms: 12 O by 0.07 Å outwards; 1 Nb by 0.09 Å inwards.", "The crystal's gap in r²SCAN is 3.30 eV, and the vacancy leaves 2.0 holes in the valence band or near it. Electrons or holes crowd the band of so small a cell, and an estimate of that, 0.06 eV, has been taken off the energy.", "Many real oxides, nitrides and halides trap a hole on one or two anions beside a cation's vacancy, and a functional without exact exchange tends to spread it. So such a vacancy's empty levels may lie much deeper in the gap, and nothing here shows that it is a shallow acceptor.", "A learned potential (PET-OMat) gave DFT its first guesses, and found no other low minimum by pushing the atoms around this vacancy. Seven further starting structures for DFT had a new bond between two of the vacancy's anions. Those gave no clearly lower form. Also relaxed: Ba1 from its first guess, 0.32 eV higher (its largest move is O's 0.08 Å); Ba2 from a starting structure with bonded anions, 0.35 eV higher (its largest move is O's 1.44 Å and its shortest new contact is O–O at 1.48 Å); Ba2 from a starting structure with bonded anions, 0.48 eV higher (its largest move is O's 0.74 Å and its shortest new contact is O–O at 1.50 Å); Ba1 from a starting structure with bonded anions, 0.50 eV higher; Ba2 from a starting structure with bonded anions, 0.65 eV higher; Ba2 from a starting structure with bonded anions, 0.81 eV higher; Ba1 from a starting structure with bonded anions, 0.93 eV higher; Ba1 from a starting structure with bonded anions, 1.07 eV higher."]}, "run_times": {"this_property": ["The learned potential PET-OMat, relaxations of a supercell with a vacancy (89 atoms, 2 defect positions): 77 s on 16 vCPUs (AMD EPYC).", "r²SCAN relaxation in a fixed cell, 12 runs (2×2×2 k-mesh): from 17 s (90 atoms, 6 steps) to 90 s (89 atoms, 11 steps) on 16 vCPUs, summing to 7.2 min.", "r²SCAN single point, 25 runs (89 atoms, spin-polarised): from 17 s to 74 s (both of those: 2×2×2 k-mesh) on 16 vCPUs, summing to 14 min.", "r²SCAN single point, 2 runs (15 atoms): 10 s (48 k-points) and 13 s (108 k-points) on 4 vCPUs (Intel Xeon).", "Together these used 6.0 vCPU-hours.", "Its runs, timed or not, include those on the perfect crystal, but not any shared ones behind its element's energy."]}}